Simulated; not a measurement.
{"formula": "RbAlF4", "space_group": "P4/mmm", "property": "electric field gradients and quadrupole couplings", "method": {"name": "r²SCAN", "program": "dft", "known_error": "In our tests on 74 crystals, 83 quadrupole couplings of various elements lay typically 10% from the measured ones, and within 25% four times in five, though small ones can be far off."}, "notes": ["The gradients are for atoms at rest. Vzz is the tensor's principal value of largest size. A coupling is the size of eQVzz/h, for the isotope's tabulated quadrupole moment Q (Stone, IAEA, INDC(NDS)-0833, 2021). A site's number counts its element's sites in the structure's order.", "The remaining notes are on the crystal's structure and ground state.", "A measured crystal that otherwise matches it is reported with a distortion to a lower symmetry, which the calculated one lacks.", "The gap of a halide in r²SCAN is typically 25 to 35% too narrow, by our tests."], "structure": {"cell": {"a": 3.658, "c": 6.267}, "sites": [["Rb", "1a", 0, 0, 0], ["Al", "1d", 0.5, 0.5, 0.5], ["F", "2e", 0, 0.5, 0.5], ["F", "2h", 0.5, 0.5, 0.2186]], "relaxed_in": "r²SCAN", "starting_structure": "a calculated one from the Materials Project"}, "values": {"sites": {"Rb": {"Vzz_1e21_V_per_m2": 1.17, "asymmetry": 0.0, "isotope": "87Rb", "quadrupole_coupling_size_MHz": 3.76, "highest_NQR_line_MHz": 1.88}, "Al": {"Vzz_1e21_V_per_m2": -2.65, "asymmetry": 0.0, "Vzz_axis": "along c (towards a neighbouring F)", "isotope": "27Al", "quadrupole_coupling_size_MHz": 9.39, "highest_NQR_line_MHz": 2.82}, "F1": {"Vzz_1e21_V_per_m2": 11.6, "asymmetry": 0.06}, "F2": {"Vzz_1e21_V_per_m2": 5.81, "asymmetry": 0.0}}}, "ground_state": {"method": "r²SCAN", "program": "dft", "energy_above_hull_meV_per_atom": 0, "magnetic_order": "none"}, "notes_on_the_results": {"notes": ["By Löwdin's projections, Al's p orbital along the axis of Vzz holds 0.38 electrons, and the two across it 0.37 each on average. These counts move charge from anions to cations, so they compare only between sites with like neighbours, and to about 0.03 electron. In our tests an imbalance of under 0.2 electron followed the gradient poorly."]}, "run_times": {"this_property": ["r²SCAN single point with electric field gradients (6 atoms, 400 k-points): 3 s on 4 vCPUs (AMD EPYC).", "r²SCAN single point (6 atoms, 400 k-points): 2 s on 4 vCPUs (AMD EPYC).", "Together these used 20 vCPU-seconds."]}}